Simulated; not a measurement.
{"formula": "LaSi", "space_group": "Pnma", "property": "relaxed structure and ground state", "method": {"name": "BEEF-vdW", "program": "VASP 6.6.1", "in_general": "The crystal is relaxed with density functional theory in VASP, a plane-wave PAW code, using BEEF-vdW, a nonlocal van der Waals functional that was trained on molecules, solids and surfaces, with spin. DFT starts from a learned potential's guess (PET-MAD or PET-OMat) where that lies near the starting structure, and from the starting structure too where the guess goes far. A few collinear magnetic orders are tried wherever a moment survives, and the relaxation keeps the starting symmetry unless such an order lowers it. All this is at 0 K, for perfectly ordered crystals, without zero-point energy, spin–orbit coupling or a Hubbard U. VASP gives the energies, forces and stresses, and our own optimiser moves the atoms and the cell, with the stress corrected for the finite cutoff."}, "values": {"volume_Å3_per_atom": 25.64, "density_g_per_cm3": 5.41, "formation_energy_eV_per_atom": -0.716, "band_gap_eV": 0.0, "magnetic_order": "none"}, "structure": {"cell": {"a": 8.478, "b": 4.002, "c": 6.045}, "sites": [["La", "4c", 0.18, 0.25, 0.113], ["Si", "4c", 0.0332, 0.25, 0.6167]], "relaxed_in": "BEEF-vdW", "starting_structure": "a measured one from the Crystallography Open Database", "before_relaxation": {"space_group": "Pnma", "cell": {"a": 8.38, "b": 3.99, "c": 6.02}, "sites": [["La", "4c", 0.1801, 0.25, 0.1136], ["Si", "4c", 0.0303, 0.25, 0.6087]]}}, "measured": ["Measured at an unlisted temperature: a = 8.380 Å, b = 3.990 Å and c = 6.020 Å (Raman and Steinfink, Acta Crystallographica 22, 688, 1967; COD 2310388). The relaxed volume is 1.9% larger. In the measured cell, the relaxed fractional coordinates put every atom within 0.06 Å of its measured place."], "notes_on_the_results": {"notes": ["Relaxed LaSi: space group Pnma, 8 atoms in the primitive cell, 25.64 Å³ per atom, 5.41 g/cm³", "Neighbours: La has 7 Si at 3.15 to 3.30 Å and 8 La (4 at 3.81, 2 at 3.90 and 2 at 4.00 Å). Si has 2 Si at 2.51 Å (106° apart) and 7 La at 3.15 to 3.30 Å.", "Formation energy: −0.716 eV per atom, from double hcp La (space group P6_3/mmc) and Si (space group Fd-3m).", "Magnetism: no moments. No lower state came from starting with parallel spins.", "Band gap (BEEF-vdW): none, so it is a metal. The density of states at the Fermi level, averaged over about 0.1 eV, is 0.94 per eV per atom."]}, "run_times": {"this_calculation": ["VASP, BEEF-vdW single point, 4 runs (8 atoms): from 46 s (120 k-points, light settings) to 2.1 min (120 k-points, spin-polarised, light settings) on 16 vCPUs (AMD EPYC), summing to 5.1 min.", "The learned potential PET-OMat, finite-difference Hessian to precondition DFT's relaxation, 2 runs (8 atoms): 8 to 10 s each on 4 vCPUs (AMD EPYC).", "VASP, BEEF-vdW relaxation, 2 runs (8 atoms): 2.6 min (96 k-points, 4 steps) and 5.4 min (240 k-points, 3 steps) on 16 vCPUs (AMD EPYC).", "VASP, BEEF-vdW single point with band energies (8 atoms, 240 k-points, bands at 138 k-points): 3.4 min on 16 vCPUs (AMD EPYC).", "Together these used 4.5 vCPU-hours."]}}